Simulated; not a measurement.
{"formula": "BaSr2Bi2", "space_group": "P-3m1", "property": "infrared spectrum", "method": {"name": "r²SCAN+rVV10, from the harmonic vibrations at Γ and the Born charges, with the response to a field in r²SCAN", "program": "dft", "known_error": "In our tests of r²SCAN on 200 measured infrared and Raman lines of 41 crystals, half of the frequencies were within 1.6% and nine in ten within 7%, soft ones worst, but no intensity was compared with a measurement."}, "notes": ["By symmetry, the optical modes are 2A1g + 2Eg, seen in Raman spectra alone; and 2A2u + 2Eu, seen in infrared spectra alone.", "Only a few kinds of bond are examined in naming a mode's motion, so it may also stretch others.", "The lines are at their harmonic, transverse frequencies. Stability away from Γ wasn't calculated. Intensities are areas, averaged over directions and for a mole of the formula as it's written. A relative one has the largest as 100, and is null where symmetry forbids the line. Brackets give the direction of the field that is absorbed. Only the main shares of the kinetic energy are given.", "The values leave out spin–orbit coupling.", "The remaining notes are on the crystal's structure and ground state.", "Without spin–orbit coupling, the gap in r²SCAN+rVV10 of a compound of Pb, Bi or Po can be far wider than the real one, as it is in PbTe and Bi₂Te₃.", "With spin–orbit coupling a gap in r²SCAN+rVV10 is usually too narrow, so it needn't be nearer the real one than the gap without."], "values": {"infrared_active_lines": 4, "strongest_line_cm-1": 116, "its_intensity_km_per_mol": 260, "total_intensity_km_per_mol": 596, "highest_polar_longitudinal_frequency_cm-1": 135, "lines": [{"frequency_cm-1": 52, "symmetry": "Eg", "relative_intensity": null, "raman_active": true, "kinetic_energy": "Bi 81%, Sr 19%"}, {"frequency_cm-1": 69, "symmetry": "A1g", "relative_intensity": null, "raman_active": true, "kinetic_energy": "Bi 100%"}, {"frequency_cm-1": 69, "symmetry": "Eu (⊥ c)", "relative_intensity": 52, "raman_active": false, "kinetic_energy": "Ba 81%"}, {"frequency_cm-1": 77, "symmetry": "A2u (∥ c)", "relative_intensity": 64, "raman_active": false, "kinetic_energy": "Ba 43%, Bi 41%, Sr 16%"}, {"frequency_cm-1": 101, "symmetry": "A1g", "relative_intensity": null, "raman_active": true, "kinetic_energy": "Sr 100%", "motion": "stretches Sr–Bi"}, {"frequency_cm-1": 102, "symmetry": "A2u (∥ c)", "relative_intensity": 14, "raman_active": false, "kinetic_energy": "Sr 60%, Ba 38%"}, {"frequency_cm-1": 116, "symmetry": "Eu (⊥ c)", "relative_intensity": 100, "raman_active": false, "kinetic_energy": "Sr 71%, Bi 29%", "motion": "stretches Sr–Bi"}, {"frequency_cm-1": 124, "symmetry": "Eg", "relative_intensity": null, "raman_active": true, "kinetic_energy": "Sr 81%, Bi 19%", "motion": "stretches Sr–Bi"}]}, "structure": {"cell": {"a": 5.523, "c": 8.289}, "sites": [["Ba", "1a", 0, 0, 0], ["Sr", "2d", "1/3", "2/3", 0.3486], ["Bi", "2d", "1/3", "2/3", 0.768]], "relaxed_in": "r²SCAN+rVV10", "starting_structure": "a calculated one from the Alexandria database"}, "ground_state": {"method": "r²SCAN+rVV10", "program": "dft", "energy_above_hull_meV_per_atom": 6, "magnetic_order": "none"}, "notes_on_the_results": {"notes": ["The Born charges, as means over directions and each element's atoms, are 2.39 for Ba, 1.80 for Sr and −3.00 for Bi. A line's dipole needn't follow from the mean Born charges, since their principal values run from 1.79 to 2.69 for Ba."]}, "run_times": {"this_property": ["r²SCAN+rVV10 finite-difference Γ-point phonons with their ground state (5 atoms, 144 k-points): 21 s on 16 vCPUs (AMD EPYC).", "r²SCAN DFPT permittivity and Born charges with their ground state (5 atoms, 144 k-points, 384-point k-mesh for the density and further k-points of its own for the field's response): 26 s on 16 vCPUs (AMD EPYC).", "Together these used 13 vCPU-minutes."]}}